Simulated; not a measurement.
{"formula": "Y4Ge3Si", "space_group": "Pmm2", "property": "electric field gradients and quadrupole couplings", "method": {"name": "r²SCAN", "program": "dft", "known_error": "In our tests on 74 crystals, 83 quadrupole couplings of various elements lay typically 10% from the measured ones, and within 25% four times in five, though small ones can be far off."}, "notes": ["The gradients are for atoms at rest. Vzz is the tensor's principal value of largest size. A coupling is the size of eQVzz/h, for the isotope's tabulated quadrupole moment Q (Stone, IAEA, INDC(NDS)-0833, 2021). A site's number counts its element's sites in the structure's order."], "caution": "Some of these results are doubtful; see the notes after them.", "structure": {"cell": {"a": 3.918, "b": 4.293, "c": 10.683}, "sites": [["Y", "1a", 0, 0, 0], ["Y", "1b", 0, 0.5, 0.4993], ["Y", "1c", 0.5, 0, 0.2762], ["Y", "1d", 0.5, 0.5, 0.7795], ["Ge", "1a", 0, 0, 0.7223], ["Ge", "1b", 0, 0.5, 0.2184], ["Ge", "1c", 0.5, 0, 0.5539], ["Si", "1d", 0.5, 0.5, 0.0582]], "relaxed_in": "r²SCAN", "starting_structure": "a guess, made by putting other elements into another crystal's structure, and relaxing or resizing it with learned potentials"}, "values": {"sites": {"Y1": {"Vzz_1e21_V_per_m2": -2.05, "asymmetry": 0.82}, "Y2": {"Vzz_1e21_V_per_m2": -1.93, "asymmetry": 0.95}, "Y3": {"Vzz_1e21_V_per_m2": -1.31, "asymmetry": 0.27}, "Y4": {"Vzz_1e21_V_per_m2": -1.61, "asymmetry": 0.57}, "Ge1": {"Vzz_1e21_V_per_m2": -9.81, "asymmetry": 0.15, "Vzz_axis": "along b", "isotope": "73Ge", "quadrupole_coupling_size_MHz": 46.5, "highest_NQR_line_MHz": 7.73}, "Ge2": {"Vzz_1e21_V_per_m2": -8.6, "asymmetry": 0.31, "Vzz_axis": "along b", "isotope": "73Ge", "quadrupole_coupling_size_MHz": 40.7, "highest_NQR_line_MHz": 6.74}, "Ge3": {"Vzz_1e21_V_per_m2": -9.79, "asymmetry": 0.1, "Vzz_axis": "along b", "isotope": "73Ge", "quadrupole_coupling_size_MHz": 46.4, "highest_NQR_line_MHz": 7.73}, "Si": {"Vzz_1e21_V_per_m2": -3.46, "asymmetry": 0.42}}}, "ground_state": {"method": "r²SCAN", "program": "dft", "energy_above_hull_meV_per_atom": 5, "magnetic_order": "none"}, "notes_on_the_results": {"notes": ["By Löwdin's projections, Ge1's p orbital along the axis of Vzz holds 1.16 electrons, and the two across it 0.95 each on average; Ge2's p orbital along the axis of Vzz holds 1.16 electrons, and the two across it 0.97 each on average; Ge3's p orbital along the axis of Vzz holds 1.16 electrons, and the two across it 0.95 each on average. These counts move charge from anions to cations, so they compare only between sites with like neighbours, and to about 0.03 electron. In our tests such counts followed large changes of a gradient, but not always those of about 10%.", "At Y1, Y2, Y3, Y4 and Si, a coarser mesh of k-points may change the gradient by up to a quarter, or by 0.04 × 10²¹ V/m² where it is small.", "Where the asymmetry is near 1, Vzz's sign and axis say little."]}, "run_times": {"this_property": ["r²SCAN single point with electric field gradients, 2 runs (8 atoms): 13 s (1,080 k-points) and 24 s (2,240 k-points) on 16 vCPUs (AMD EPYC).", "r²SCAN single point (8 atoms, 528 k-points): 43 s on 4 vCPUs (AMD EPYC).", "Together these used 13 vCPU-minutes."]}}